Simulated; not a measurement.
{"formula": "Ga2O3", "space_group": "R-3c", "property": "band gap's change with temperature", "method": {"name": "the non-adiabatic theory of Allen, Heine and Cardona, with r²SCAN's electrons and harmonic phonons from displaced atoms in a supercell, and a learned potential's thermal expansion", "program": "VASP 6.6.1, with our DFT code for the Born charges, the electronic permittivity and the expansion's effect on the gap; UPET 0.3.1 for the learned potentials; phonopy 4.13.0 to test the phonons; and our own scripts for the force constants, the longest polar waves, Fröhlich's estimate and the expansion", "known_error": "In our tests on tetrahedral group IV, III–V and II–VI semiconductors, 12 slopes near 300 K were typically 12% off measurement, mostly too gentle, and 15 zero-point shifts 40% off (most against the values in Miglio et al., arXiv:2011.12765), mostly too large in size, but other crystals may err far more: in LiH the method missed nearly all of the gap's measured fall from 0 to 300 K."}, "notes": ["Each shift, and each change of the cell, is from the static crystal, whose atoms are at rest. A band edge's shift is positive upward in energy. The edges' wave vectors are the ground state's, and a real or warm crystal may order its valleys otherwise. Excitons, spin–orbit coupling and the phonons' anharmonicity are left out.", "The thermal expansion is by the quasi-harmonic approximation to first order, in the learned potential PET-OMAD, on a structure that the potential relaxed and DFT didn't. Its strains are put on the cell that is given, and DFT gives their effect on the gap.", "Such potentials' expansions are typically 10 to 20% off measurement, and sometimes far more, and they often err on which axis expands more.", "The phonons were calculated in one supercell, of 80 atoms and with one wave vector for its electrons, and interpolated to a mesh of 16×16×16, with a correction for longer polar waves.", "A broadening of the levels by 20 meV leaves the polar phonons' part of the slope unsure by about 20%, and usually too steep.", "Fröhlich's binding, αħω, is what the field of the polar phonons alone would give a carrier at its band edge, and is only for comparison. Its mass is the square of the mean of √m over directions and over the edge's bands, a polar phonon's energy from the edge.", "A band edge's k is in the reciprocal vectors of the cell that is given.", "The gap at 300 K is the ground state's gap plus the shift, so it has that gap's error.", "The remaining notes are on the crystal's structure and ground state.", "The measured crystal that matches it was made under high pressure, and may be only metastable at normal pressure.", "A real form can lie above another if it is made at high pressure or temperature. DFT can also misrank two forms, as r²SCAN puts rutile above anatase, and hcp Co above bcc.", "The gap in r²SCAN is typically 20 to 30% too narrow, by our tests."], "caution": "Some of these results are doubtful; see the notes after them.", "values": {"slope_at_300_K_meV_per_K": -0.81, "zero_point_shift_meV": -526, "shift_at_300_K_meV": -645, "change_from_0_to_300_K_meV": -119, "band_gap_at_300_K_in_r²SCAN_eV": 2.91, "by_vibrations_at_a_fixed_lattice": {"slope_at_300_K_meV_per_K": -0.57, "zero_point_shift_meV": -437, "shift_at_300_K_meV": -518}, "by_thermal_expansion": {"slope_at_300_K_meV_per_K": -0.24, "zero_point_shift_meV": -88, "shift_at_300_K_meV": -127}, "valence_edge_at_a_fixed_lattice": {"at": "a point near k = (0.17, 0.17, 0)", "slope_at_300_K_meV_per_K": 0.35, "zero_point_shift_meV": 286, "shift_at_300_K_meV": 336}, "conduction_edge_at_a_fixed_lattice": {"at": "Γ", "slope_at_300_K_meV_per_K": -0.23, "zero_point_shift_meV": -151, "shift_at_300_K_meV": -182}, "frohlich_coupling": {"hole": 3.4, "electron": 1.2}, "frohlich_binding_meV": {"hole": 270, "electron": 93}, "frohlich_mass_m_e": {"hole": 2.1, "electron": 0.26}, "mean_electronic_permittivity": 4.0, "mean_static_permittivity": 13.6, "mean_polar_phonon_meV": 80, "mean_phonon_meV": 49, "rms_displacement_along_one_axis_pm": {"O": {"0 K": 5.0, "300 K": 6.4}, "Ga": {"0 K": 3.5, "300 K": 5.9}}, "volume_change_in_a_learned_potential_percent": {"0 K": 0.81, "300 K": 1.16}, "axes_change_at_300_K_in_a_learned_potential_percent": {"a": 0.31, "c": 0.53}}, "measured": ["The measured band gap is 5.41 ± 0.15 eV, at an unstated temperature, by photoelectron energy loss, on a film, taken here to be of the form with space group R-3c (Bhuiyan et al., 2021).", "A measured gap includes the effects of vibrations and of spin–orbit coupling, which usually narrow it, and an optical one is lower again by the exciton's binding. Where the gap is indirect, a value that isn't said to be direct or indirect may be the lowest direct gap.", "Measured: band gap 5.1 eV (α, corundum).", "Measured: electronic permittivity 3.69 (α, corundum).", "Measured on Ga2O3 (alpha, corundum, R-3c): static permittivity 12.14 (film, in the basal plane, 300 K, infrared ellipsometry with LST relation).", "Measured on Ga2O3 (alpha, corundum, R-3c): static permittivity 18.01 (film, along c, 300 K, infrared ellipsometry with LST relation)."], "structure": {"cell": {"a": 4.984, "c": 13.443}, "sites": [["Ga", "12c", 0, 0, 0.1446], ["O", "18e", 0.3036, 0, 0.25]], "relaxed_in": "r²SCAN", "starting_structure": "a measured one from the Crystallography Open Database"}, "ground_state": {"method": "r²SCAN", "program": "our DFT code", "energy_above_hull_meV_per_atom": 18, "band_gap_eV": 3.55, "magnetic_order": "none"}, "notes_on_the_results": {"notes": ["A second learned potential, PET-MAD, gives its own expansion, likewise of a structure that it relaxed, which moves the gap by −92 meV at 0 K and −131 meV at 300 K, with a slope of −0.247 meV/K.", "Halving that mesh moves the shifts at 0 and 300 K by 24 and 20 meV, and the slope by 0.03 meV/K.", "The valence edge's shift was taken 0.11 Å⁻¹ from it, at the nearest point that the sums' meshes hold, which makes it less sure.", "In VASP's runs for the vibrations, the gap between the wave vectors of the ground state's edges is 3.55 eV before any shift.", "The remaining notes are on the crystal's structure and ground state.", "The crystal lies 18 meV per atom above another structure of this formula, a measured one (COD 2004987) in space group C2/m."]}, "run_times": {"this_property": ["Our DFT code, r²SCAN single point, 8 runs (10 atoms): from 2 s (98 k-points) to 10 s (432 k-points) on 4 vCPUs, summing to 40 s.", "Our DFT code, r²SCAN DFPT permittivity and Born charges with their ground state (10 atoms, 98 k-points, 128-point k-mesh for the field's response in a reduced basis): 2.6 min on 4 vCPUs (AMD EPYC).", "The learned potential PET-OMAD, relaxation, and quasi-harmonic phonons in supercells (10-atom unit cell): 57 s on 4 vCPUs (AMD EPYC).", "Our DFT code, r²SCAN single point with band energies, 10 runs (10 atoms): from 3 s (98 k-points, bands at 33 k-points) to 10 s (98 k-points, bands at 17 k-points) on 4 vCPUs, summing to 49 s.", "The learned potential PET-MAD, relaxation, and quasi-harmonic phonons in supercells (10-atom unit cell): 69 s on 4 vCPUs (AMD EPYC)."]}}